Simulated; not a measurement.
{"step": "Cu(hfac)* → Cu* + hfac*", "abbreviations": {"hfac": "hexafluoroacetylacetonate, C5HO2F6"}, "face": "Cu(111)", "about": "Part of a network of reactions for the thermal atomic layer deposition of Cu on itself. The slab was cut from the crystal at rev-vdW-DF2's lattice (a = 3.608 Å), and is 6.2 Å thick, with its lowest 50% of atoms held. In rev-vdW-DF2's tests of this slab with Cl, CO and an adatom, a finer k-mesh than the energies' moved an energy of adsorption by up to 0.02 eV (1.4%), a wider cell (where the site was the same) by 0.03 eV (2.2%), and more held layers by 0.04 eV (3.0%), where the percentages are of those energies' mean size.", "method": "Plane-wave PAW DFT in our DFT code. rev-vdW-DF2 made the structures and vibrations, from starts that learned potentials proposed, and r²SCAN+rVV10, optB88-vdW and RPBE are single points on those structures. optB88-vdW is close kin to rev-vdW-DF2, so their agreement shows little, and RPBE has no dispersion, so it binds large fragments too weakly. A star marks what is adsorbed. Each fragment is alone in its cell on a clean face, where a film that grows is crowded and rough. Energies are electronic, with no zero-point energy unless they say so. The slab is Cu100, with its lowest 50 atoms held, in a cell of 1.41 nm² by 25 Å, with a dipole correction. Its k-mesh is 2×2 shifted for structures and 3×3 shifted for energies, which are extrapolated from a Gaussian smearing of 0.2 eV. Each energy had a search for lower electronic states. rev-vdW-DF2's also tested for a magnet, and the other methods have spin only where it found one. Wavenumbers are with the slab held still, so by the reduced mass the stretch of a bond to one of its atoms is too low, by up to about half where that atom is much the lighter. Reactants and products are each at their lowest found, and apart, from runs that aren't among those timed here. Atoms count as bonded within 1.22 times the sum of their covalent radii plus 0.1 Å, and hollows of different stacking aren't told apart.", "search": "The learned potential PET-MAD began 32 scans, and refined the lowest, which it also tried at 24 other places. Another learned potential climbed from 32 copies of the lowest tops. DFT tried 4 of the lowest paths, and a lower one may exist. Moves between sites and conformers are taken to be faster than the step. One calculator jumped between all these structures, which is the likely cause of any warning on its trajectory's energy.", "known_errors": ["Against 15 barriers of small molecules on Ru, Rh, Ir and NiAl, derived from measurements (three are those of functionals that match molecular beams, one of them RPBE), the mean absolute error was 0.41 eV (46% of the mean size) in rev-vdW-DF2, 0.50 (55%) in r²SCAN+rVV10, 0.35 (39%) in optB88-vdW and 0.16 (18%) in RPBE. On average rev-vdW-DF2 put the 7 from the gas 0.56 eV (77%) too low, the 5 splittings on the surface 0.29 eV (31%) too low and the 3 recombinations 0.28 eV (22%) too high. In rev-vdW-DF2, 29 differences between them of over 0.2 eV (0.87 on average) were 58% off, and 86% had the right sign. So rev-vdW-DF2 missed our pass mark (0.2 eV and 25%, with differences under 50% off and 85% right in sign). RPBE met it. Trends between faces are barely tested. No measured case had a halogen, a precursor or a large ligand, or was on Mo or a silicide.", "In all 26 whole reactions that were checked against tabulated enthalpies (of metal halides, carbonyls and RuO₄), all four methods put the way from the gaseous precursor to the film too far uphill, by a mean 1.6 to 1.9 eV a molecule (47% to 57% of the mean size). Their spread doesn't show this error, and how it's shared among the steps is unknown.", "A random 162 steps were searched again on PET-MAD alone, about three times as hard and from another seed. In rev-vdW-DF2 its top was over 0.1 eV lower (about 14% of a typical barrier) in 24, and that much higher in 11. Only 10 of the lower ones were converged saddles that lead to the products, and those were at most 0.5 eV lower.", "As a test of the program alone, VASP made r²SCAN+rVV10 single points on the same structures for 1099 steps of smaller fragments without spin. Its barriers differed from our DFT code's by a mean 0.004 eV (0.6% of their mean size), and by at most 0.03."], "outcome": "The top is a saddle that was converged on DFT's forces, with a negative curvature along its mode. DFT relaxations from its two sides gave the structures before and after it. Those could stop at 0.05 eV/Å, so either may be a shelf and no true minimum.", "top_above_the_reactants_eV": {"rev-vdW-DF2": 0.69, "r²SCAN+rVV10": 0.67, "optB88-vdW": 0.63, "RPBE": 1.07, "range": "0.44 eV, 58% of their mean size (0.06 eV without RPBE)"}, "reaction_energy_eV": {"rev-vdW-DF2": 0.62, "r²SCAN+rVV10": 0.56, "optB88-vdW": 0.59, "RPBE": 1.07, "range": "0.51 eV, 72% of their mean size (0.06 eV without RPBE)", "signs": "agree"}, "rates": {"about": "By transition-state theory, at kT/h over the highest in free energy of the top and the two sides, with no tunnelling, diffusion or count of equivalent paths. Where two fragments meet, a constant is per site, and is to be multiplied by both coverages. The adsorbate's atoms vibrate harmonically on a rigid slab, with imaginary modes and those under 50 cm⁻¹ raised to that, which understates the entropy of what is loosely bound.", "°C": [200, 300, 400], "forward": {"rev-vdW-DF2_zero_point_change_to_the_top_eV": -0.03, "rev-vdW-DF2_prefactor_over_the_top_at_300_°C_per_s": "5.3e+12", "log10_rate_constant_per_s": {"rev-vdW-DF2": [5.7, 7.0, 7.9], "r²SCAN+rVV10": [5.9, 7.1, 8.0], "optB88-vdW": [6.4, 7.5, 8.3], "RPBE": [1.6, 3.6, 5.0], "range": [4.8, 3.9, 3.3], "range_without_RPBE": [0.7, 0.5, 0.4]}}, "backward": {"rev-vdW-DF2_zero_point_change_to_the_top_eV": 0.0, "rev-vdW-DF2_prefactor_over_the_top_at_300_°C_per_s": "2.4e+12", "log10_rate_constant_per_s": {"rev-vdW-DF2": [11.7, 11.8, 11.9], "r²SCAN+rVV10": [11.2, 11.4, 11.5], "optB88-vdW": [12.0, 12.1, 12.1], "RPBE": [12.4, 12.4, 12.4], "range": [1.2, 1.0, 0.9], "range_without_RPBE": [0.8, 0.7, 0.6]}}}, "in_rev-vdW-DF2": {"apart": {"Cu(hfac)*": "Cu to 3 Cu", "Cu*": "Cu to 3 Cu", "hfac*": "O to 2 Cu (×2)"}, "along_the_path": {"before": {"eV_against_the_top_on_the_structures_mesh": -0.51, "parting_Cu1–O7_Å": 1.87, "bonded": "Cu to 3 Cu; O to 1 Cu"}, "top": {"eV_against_the_top_on_the_structures_mesh": 0.0, "parting_Cu1–O7_Å": 3.89, "bonded": "Cu to 3 Cu; O to 1 Cu (×2)"}, "after": {"eV_against_the_top_on_the_structures_mesh": -0.01, "parting_Cu1–O7_Å": 4.24, "bonded": "Cu to 3 Cu; O to 1 Cu; O to 2 Cu"}}, "at_the_top": {"bonds_to_the_slab_Å": {"Cu1–Cu(s)": [2.36, 2.4, 2.4], "O2–Cu(s)": [2.03], "O7–Cu(s)": [2.1]}, "own_bonds_Å": {"O2–C3": 1.26, "C3–C4": 1.41, "C4–C6": 1.4, "C6–O7": 1.27, "C6–C8": 1.55, "C8–F9": 1.35, "C8–F10": 1.35, "C8–F11": 1.36, "C3–C12": 1.55, "C12–F13": 1.36, "C12–F14": 1.35, "C12–F15": 1.34}, "bader_charge_e": -0.8, "bader_charges_e": {"Cu1": 0.05, "O2": -1.14, "C3": 0.85, "C4": -0.03, "C6": 0.81, "O7": -1.14, "C8": 1.74, "F9": -0.63, "F10": -0.63, "F11": -0.63, "C12": 1.74, "F13": -0.63, "F14": -0.63, "F15": -0.63}, "work_function_eV": {"clean": 5.04, "with_it": 5.0}, "d_band_centre_of_the_bonded_atoms_when_clean_eV": -2.45, "largest_move_of_a_slab_atom_Å": 0.1, "wavenumbers_cm-1": "21i 12 19 22 27 40 46 78 82 90 93 108 167 180 221 234 251 289 306 330 420 434 487 502 546 557 631 695 708 738 777 809 914 1041 1056 1073 1124 1134 1147 1201 1257 1420 1513 1562 3141", "structure_Å": "Cu1 0.00 0.00 1.84; O2 3.60 -0.38 2.05; C3 4.22 0.03 3.07; C4 4.21 1.32 3.62; H5 4.73 1.48 4.56; C6 3.60 2.43 3.01; O7 2.98 2.50 1.91; C8 3.73 3.79 3.73; F9 4.07 3.68 5.03; F10 2.57 4.48 3.66; F11 4.69 4.54 3.12; C12 5.12 -1.03 3.76; F13 6.36 -1.01 3.19; F14 5.29 -0.79 5.08; F15 4.63 -2.27 3.62; Cu(s) -1.25 -0.73 -0.02; Cu(s) 1.31 -0.74 -0.03; Cu(s) 0.05 1.52 -0.01; Cu(s) 3.93 -0.73 0.08; Cu(s) 2.63 1.50 0.10"}}, "notes": ["Whatever has over nine atoms other than H is in a wider cell than the rest. Each energy is taken against its own cell's clean slab."], "run_times": ["a search for a fragment's poses with the learned potential PET-MAD (115 atoms): 1,420 s on 16 vCPUs (AMD EPYC).", "a search for a step's saddles with the learned potential PET-MAD (115 atoms): 1,654 s on 16 vCPUs (Intel Xeon).", "rev-vdW-DF2 search for a saddle and its ends in our DFT code, with the learned potential PET-MAD choosing the steps (115 atoms): 3,942 s on 16 vCPUs (AMD EPYC).", "rev-vdW-DF2 relaxation of a slab in our DFT code (100 atoms): 52 s on 16 vCPUs (AMD EPYC).", "rev-vdW-DF2 single point on a slab in our DFT code, with a search for lower electronic states, 3 runs (100 to 115 atoms): 39 to 812 s each on 16 vCPUs (AMD EPYC, Intel Xeon).", "r²SCAN+rVV10 single point on a slab in our DFT code, with a search for lower electronic states, 2 runs (100 to 115 atoms): 264 to 825 s each on 16 vCPUs (AMD EPYC, Intel Xeon).", "optB88-vdW single point on a slab in our DFT code, with a search for lower electronic states, 2 runs (100 to 115 atoms): 124 to 194 s each on 16 vCPUs (AMD EPYC, Intel Xeon).", "RPBE single point on a slab in our DFT code, with a search for lower electronic states, 2 runs (100 to 115 atoms): 91 to 118 s each on 16 vCPUs (AMD EPYC, Intel Xeon).", "searches for saddles and their ends with a learned potential, and not DFT (115 atoms): 23 s on one shared H100.", "rev-vdW-DF2 force constants of an adsorbate by finite differences in our DFT code, 3 runs (115 atoms): 849 to 1,716 s each on 16 vCPUs (AMD EPYC, Intel Xeon)."]}